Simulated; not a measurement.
{"formula": "Ba3Zn4Ge4", "space_group": "Immm", "property": "orbital make-up of the electronic states", "method": {"name": "r²SCAN, with Löwdin's projections of the states", "program": "our DFT code", "known_error": "In our tests on 61 crystals, our DFT code and VASP agreed within 0.05 eV on a centre and 1 point on a share nine times in ten, but another choice of orbitals often changes a share by 10 to 60% of itself, and typically moves a centre by 0.1 eV, or by 0.3 for an early metal's d and 0.7 for a metal's p."}, "notes": ["Our DFT code projects the states on free atoms' orbitals, made orthogonal by Löwdin's method, and our own script averages over energy, so counts and shares are approximate.", "A shell's centre is the mean energy of the middle 80% of its filled states, over all its element's atoms, and its marks are the means around their 10% and 90% points. Its count includes its share of the bonds, so a formally empty shell has one too.", "In our tests against measurement (in arXiv:1505.05245 and arXiv:2007.11150), r²SCAN put the d states of Zn and Cd 1.6 to 3.2 eV too high.", "Energies are from the Fermi level, and states are counted down to −17 eV. A shell may have gaps between its marks, so its centre is a mean and needn't be a level. Weight in a distant band can pull a mark far out, and the centre too.", "Densities of states are of both spins, and are converged to about 5%, except beside narrow peaks and in dips. Those at the Fermi level are averaged over about 0.1 eV, so beside a steep edge they take in its tail.", "The rest of the states lies in shells that aren't named, such as most elements' outer s, or in no orbital, as between the atoms. Most metals' empty p shells aren't projected on, so their neighbours' counts and shares take in part of that weight.", "The empty d shell of Ba is projected on for the shares, and not for the counts.", "The d shell of Ba is wide enough to take in part of the neighbours' states, so its weight at the Fermi level can be too high.", "These states are calculated without spin–orbit coupling, which would split Ba 5p."], "values": {"filled_shells": {"Ba 5p": {"electrons_per_atom": 6.0, "centre_eV": -13.68, "lower_mark_eV": -13.9, "upper_mark_eV": -13.0}, "Zn 3d": {"electrons_per_atom": 10.0, "centre_eV": -7.56, "lower_mark_eV": -7.8, "upper_mark_eV": -7.3}, "Ge 4s": {"electrons_per_atom": 1.7, "centre_eV": -8.4, "lower_mark_eV": -9.8, "upper_mark_eV": -4.3}, "Ge 4p": {"electrons_per_atom": 4.0, "centre_eV": -2.28, "lower_mark_eV": -5.9, "upper_mark_eV": -0.7}}, "states_at_the_fermi_level_per_eV_per_atom": 0.22, "mean_states_per_eV_per_atom_in_ranges_from_the_fermi_level": {"−1.5 to 0 eV": 0.48, "−0.3 to 0 eV": 0.23, "0 to 0.3 eV": 0.23, "0 to 1.5 eV": 0.33}, "shares_at_the_fermi_level_percent": {"Ba 5d": 45, "Ge 4p": 37, "Zn 3d": 1, "Ge 4s": 1, "the rest": 16}, "states_at_the_fermi_level_per_eV_per_atom_of_its_element": {"Ba 5d": 0.35, "Zn 3d": 0.006, "Ge 4s": 0.006, "Ge 4p": 0.22}}, "structure": {"cell": {"a": 4.434, "b": 4.795, "c": 25.576}, "sites": [["Ba", "2a", 0, 0, 0], ["Ba", "4j", 0.5, 0, 0.1523], ["Zn", "4i", 0, 0, 0.2521], ["Zn", "4j", 0.5, 0, 0.4032], ["Ge", "4i", 0, 0, 0.4492], ["Ge", "4j", 0.5, 0, 0.3035]], "relaxed_in": "r²SCAN", "starting_structure": "a calculated one from the Open Quantum Materials Database"}, "ground_state": {"method": "r²SCAN", "program": "our DFT code", "energy_above_hull_meV_per_atom": 9, "magnetic_order": "none"}, "notes_on_the_results": {"notes": ["Within 1.5 eV of the Fermi level the density of states, per eV and atom and averaged over about 0.1 eV, is highest (0.78) at −1.30 eV. It stays above half of that from −2.68 to −0.58 eV, which reaches beyond those 1.5 eV. Within 1.5 eV of the Fermi level it is lowest (0.21) at +0.05 eV."]}, "run_times": {"this_property": ["Our DFT code, r²SCAN single point with density of states, 2 runs (11 atoms, 8×8×8 k-mesh, 15×15×15 k-mesh for the density of states): 75 to 79 s each on 16 vCPUs (AMD EPYC).", "Of these, the runs added for the analysis of the shells (methods run: r²SCAN) used 20 vCPU-minutes.", "Of these, the runs added for the analysis of the Fermi level (methods run: r²SCAN) used 21 vCPU-minutes.", "A calculation may also rest on runs that weren't added for it."]}}